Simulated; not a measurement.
{"formula": "ScIrAl", "space_group": "P-62m", "property": "Mössbauer parameters", "of": {"nucleus": "193Ir"}, "method": {"name": "r²SCAN", "program": "dft", "known_error": "These runs use's own PAW data, which differ from the ground state's."}, "notes": ["Spin–orbit coupling is left out, which can move the gradients at and beside Ir. In our tests it moved some heavy elements' by next to nothing, and Bi's in Bi₂Se₃ by over half."], "values": {"sites": {"Ir1": {"isomer_shift_mm_per_s": 1.74, "quadrupole_splitting_mm_per_s": 1.9, "Vzz_1e21_V_per_m2": 12.3, "asymmetry": 0, "Vzz_axis": "along c"}, "Ir2": {"isomer_shift_mm_per_s": 2.09, "quadrupole_splitting_mm_per_s": 3.84, "Vzz_1e21_V_per_m2": 24.9, "asymmetry": 0, "Vzz_axis": "along c"}}, "mean_isomer_shift_mm_per_s": 1.97}, "structure": {"cell": {"a": 6.81, "c": 3.825}, "sites": [["Sc", "3f", 0.4098, 0, 0], ["Ir", "1a", 0, 0, 0], ["Ir", "2d", "1/3", "2/3", 0.5], ["Al", "3g", 0.7511, 0, 0.5]], "relaxed_in": "r²SCAN", "starting_structure": "a calculated one from the Open Quantum Materials Database"}, "ground_state": {"method": "r²SCAN", "program": "dft", "energy_above_hull_meV_per_atom": 58, "magnetic_order": "none"}, "notes_on_the_results": {"notes": ["The parameters are for atoms at rest. Velocities are for the γ ray of 73 keV. The splitting has the sign of eQVzz, for the ground level's tabulated quadrupole moment Q of +751 mb (Stone, IAEA, INDC(NDS)-0833, 2021). A site's number counts its element's sites in the structure's order.", "By Löwdin's projections in the DFT code, Ir1's d orbitals hold 8.24 electrons, and dxy + dx²−y² − (dxz + dyz)/2 − dz² is +0.03, with z along the axis of Vzz; Ir2's d orbitals hold 8.25 electrons, and dxy + dx²−y² − (dxz + dyz)/2 − dz² is −0.06, with z along the axis of Vzz. These counts move charge from anions to cations, so they compare only between sites with like neighbours, and to about 0.03 electron. A positive imbalance makes Vzz more positive, but uneven p orbitals, which aren't counted, often outweigh it.", "The isomer shift is against Ir metal, from the density at the nucleus by a straight line that is fitted to the measured shifts of 7 sites. So few sites make the known error itself unsure, and five of them are complex ions, which we calculated in salts of our own choice.", "The remaining notes are on the crystal's structure and ground state.", "Another structure of this formula, one from OQMD in space group Pnma, lies 37 meV per atom below the crystal."]}, "run_times": {"this_property": ["r²SCAN single point with electric field gradients (9 atoms, 3,024 k-points): 96 s on 4 vCPUs (Intel Xeon).", "r²SCAN single point with electric field gradients on a coarser k-mesh as a check (9 atoms, 1,700 k-points): 61 s on 4 vCPUs (Intel Xeon).", "r²SCAN single point (9 atoms, 832 k-points): 16 s on 4 vCPUs (AMD EPYC).", "Together these used 12 vCPU-minutes."]}}